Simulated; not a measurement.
{"formula": "Ag2SbTe3", "space_group": "Immm", "property": "relaxed structure and formation energy", "method": {"name": "r²SCAN+rVV10", "program": "dft", "known_error": "On compounds with a large volume per atom in our tests, it missed measured formation enthalpies by 0.06 eV per atom and volumes by 1.7% on average. Its competing phases and elements may have used one too. Put on one zero, their energies agreed within 0.13 meV per atom in nine of ten, but about one magnetic run in fifty ended in another state."}, "notes": ["A learned potential took the relaxation's first steps, and DFT finished it. No distortion of lower symmetry was looked for, except any that an order of spins or orbitals brings, so the crystal may be unstable against one.", "The values with spin–orbit coupling rest on a further run, with no atom moved. All the others leave it out.", "The hull is built from a list of measured and predicted phases of these elements, in the same method. Most of those were relaxed by a learned potential and then loosely by DFT, which in a few left the potential's cell as it was.", "In our tests the cohesive energies of 22 transition metals missed by 0.4 eV per atom on average, and a compound carries its elements' errors in proportion.", "The states at the Fermi level are averaged over about 0.1 eV.", "A label such as Te1 counts that element's sites, in the structure's order.", "The formation energy is relative to fcc Ag, rhombohedral Sb and trigonal Te.", "Our list of phases has no other structure of this formula, so none was compared."], "values": {"formation_energy_eV_per_atom": -0.073, "energy_above_hull_meV_per_atom": 22, "cohesive_energy_eV_per_atom": 2.85, "band_gap_eV": 0.0, "states_at_fermi_level_per_eV_per_atom": 0.51, "unenhanced_sommerfeld_coefficient_mJ_per_K2_per_mol_of_atoms": 1.19, "density_g_per_cm3": 7.55, "volume_Å3_per_atom": 26.42, "magnetic_order": "none", "formation_energy_with_spin_orbit_eV_per_atom": -0.069, "band_gap_with_spin_orbit_eV": 0.0, "states_at_fermi_level_with_spin_orbit_per_eV_per_atom": 0.46, "dimensions_of_bonding": 3, "is_polar": false, "nearest_neighbours_Å": {"Ag–Te": 2.93, "Sb–Te": 2.97}, "neighbours": {"Ag": "6 Te (2 at 2.93, 2 at 2.97 and 2 at 2.98 Å) [AgTe₆ octahedron]", "Sb": "6 Te (2 at 2.97 and 4 at 3.04 Å) [SbTe₆ octahedron]", "Te1": "4 Ag at 2.93 Å and 2 Sb at 2.97 Å", "Te2": "4 Ag (2 at 2.97 and 2 at 2.98 Å) and 2 Sb at 3.04 Å"}, "lowest_mixture_of_other_formulas": [{"formula": "AgSb6Te10", "space_group": "R-3m", "share_of_atoms": 0.472, "formation_energy_eV_per_atom": -0.124, "structure_is_by_analogy": true}, {"formula": "Ag2Te", "space_group": "P2_1/c", "share_of_atoms": 0.458, "formation_energy_eV_per_atom": -0.081, "structure_is_from": "the Materials Project"}, {"formula": "Te", "share_of_atoms": 0.069}], "energy_above_that_mixture_meV_per_atom": 22}, "structure": {"cell": {"a": 4.224, "b": 5.944, "c": 12.628}, "sites": [["Ag", "4i", 0, 0, 0.3387], ["Sb", "2a", 0, 0, 0], ["Te", "2d", 0.5, 0, 0.5], ["Te", "4j", 0.5, 0, 0.1728]], "relaxed_in": "r²SCAN+rVV10", "before_relaxation": {"source": "a calculated one from the Alexandria database", "space_group": "Immm", "cell": {"a": 4.289, "b": 5.96, "c": 12.822}, "sites": [["Ag", "4i", 0, 0, 0.3389], ["Sb", "2a", 0, 0, 0], ["Te", "2d", 0.5, 0, 0.5], ["Te", "4j", 0.5, 0, 0.1724]]}}, "notes_on_the_results": {"notes": ["Through its 6 Te, Ag shares edges with 7 Ag and 5 Sb, and corners with 4 Ag (Ag–Te–Ag 174 to 180°) and 2 Sb. Through its 6 Te, Sb shares edges with 10 Ag and 2 Sb, and corners with 4 Ag and 2 Sb (Sb–Te–Sb 180°).", "The relaxed crystal is itself among the listed phases, one from Alexandria.", "No lower state came from starting with parallel or opposed spins."]}, "run_times": {"relaxation_and_ground_state": ["The learned potential PET-MAD, first guess at the structure, which DFT may not use (6 atoms): 16 s on 4 vCPUs (AMD EPYC).", "r²SCAN+rVV10 single point, 13 runs: from 6 s (6 atoms, 192 k-points, spin-polarised, light settings) to 29 s (12 atoms, 120 k-points, spin-polarised, light settings) on 4 vCPUs, summing to 3.0 min.", "r²SCAN+rVV10 single point (12 atoms, 120 k-points, spin-polarised, light settings): 7 s on 16 vCPUs (AMD EPYC).", "r²SCAN+rVV10 relaxation, 2 runs (6 atoms): 7 s (240 k-points, 5 steps) and 10 s (540 k-points, 4 steps) on 4 vCPUs (AMD EPYC 9R45).", "r²SCAN+rVV10 single point with band energies (6 atoms, 320 k-points, bands at 233 k-points): 19 s on 4 vCPUs (Intel Xeon 6975P-C).", "r²SCAN+rVV10 single point with density of states (6 atoms, 135 k-points, 1,080-point k-mesh for the density of states): 29 s on 4 vCPUs (Intel Xeon Platinum 8488C).", "r²SCAN+rVV10+SOC single point with density of states (6 atoms, 135 k-points, 1,080-point k-mesh for the density of states): 37 s on 4 vCPUs (AMD EPYC 9R45).", "Together these used 22 vCPU-minutes."]}}